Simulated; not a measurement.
{"formula": "Pd4AuAl", "space_group": "C2/m", "property": "plasma frequency and Fermi velocity", "method": {"name": "r²SCAN", "program": "The DFT code and BoltzTraP2 26.3.1", "known_error": "In our tests on 28 metals, its plasma frequencies missed the measured ones by 13% in the median and were mostly too high, most of all in the magnets Fe and FeSn, at 1.7 and 2.6 times the measured."}, "notes": ["BoltzTraP2 interpolated the bands from 7578 irreducible k-points. The sums over the Fermi surface are at 300 K, without spin–orbit coupling. The plasma frequency is Drude's, unscreened. All electrons are taken to have one mean free path λ, which isn't calculated. Correlations that make electrons heavier are left out."], "structure": {"cell": {"a": 9.337, "b": 8.5, "c": 4.701, "beta": 103.85}, "sites": [["Pd", "8j", 0.1136, 0.1587, 0.3525], ["Pd", "8j", 0.1315, 0.3345, 0.8696], ["Au", "4i", 0.371, 0, 0.6313], ["Al", "4i", 0.1315, 0, 0.8644]], "relaxed_in": "r²SCAN", "starting_structure": "a calculated one from the Alexandria database"}, "values": {"plasma_frequency_eV": 5.16, "rms_fermi_velocity_1e5_m_per_s": 6.41, "resistivity_times_mean_free_path_1e-16_ohm_m2": 12.4, "lowest_plasma_frequency_eV": 4.78, "highest_plasma_frequency_eV": 5.35, "resistivity_times_mean_free_path_along_best_axis_1e-16_ohm_m2": 11.5, "resistivity_times_mean_free_path_along_worst_axis_1e-16_ohm_m2": 14.6}, "ground_state": {"method": "r²SCAN", "program": "dft", "energy_above_hull_meV_per_atom": 32, "magnetic_order": "none"}, "notes_on_the_results": {"notes": ["The plasma frequency is 5.35 eV at 5° from c, 5.33 along b and 4.78 at 5° from the normal to the bc plane, with a root mean square of 5.16. On their own k-mesh, these sums have 0.37 states per eV and atom at the Fermi level.", "The resistivity times λ is 14.6 × 10⁻¹⁶ Ω m² at 17° from the normal to the bc plane and 11.5 across that direction, with a harmonic mean of 12.4."]}, "run_times": {"this_property": ["r²SCAN single point with band energies, 19 runs (12 atoms, 288 k-points): from 14 s (bands at 116 k-points) to 66 s (bands at 842 k-points) on 16 vCPUs, summing to 10 min.", "BoltzTraP2, band interpolation and Boltzmann transport, 4 runs (12 atoms, 8 bands): from 8 s (116 irreducible k-points) to 33 s (2,458 irreducible k-points) on 4 vCPUs (Intel Xeon), summing to 60 s.", "BoltzTraP2, band interpolation and Boltzmann transport (12 atoms, 8 bands, 7,578 irreducible k-points): 2.6 min on 32 vCPUs (Intel Xeon).", "Together these used 4.1 vCPU-hours."]}}